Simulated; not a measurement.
{"formula": "Mg4Pd5Bi4", "space_group": "R3m", "property": "electric field gradients and quadrupole couplings", "method": {"name": "r²SCAN", "program": "dft", "known_error": "In our tests on 74 crystals, 83 quadrupole couplings of various elements lay typically 10% from the measured ones, and within 25% four times in five, though small ones can be far off."}, "notes": ["Spin–orbit coupling is left out, which can move the gradients at and beside Bi. In our tests it moved some heavy elements' by next to nothing, and Bi's in Bi₂Se₃ by over half."], "caution": "Some of these results are doubtful; see the notes after them.", "structure": {"cell": {"a": 4.615, "c": 44.866}, "sites": [["Mg", "3a", 0, 0, 0], ["Mg", "3a", 0, 0, 0.2455], ["Mg", "3a", 0, 0, 0.4963], ["Mg", "3a", 0, 0, 0.7471], ["Pd", "3a", 0, 0, 0.0604], ["Pd", "3a", 0, 0, 0.3111], ["Pd", "3a", 0, 0, 0.5608], ["Pd", "3a", 0, 0, 0.8086], ["Pd", "3a", 0, 0, 0.934], ["Bi", "3a", 0, 0, 0.1227], ["Bi", "3a", 0, 0, 0.3735], ["Bi", "3a", 0, 0, 0.6245], ["Bi", "3a", 0, 0, 0.8705]], "relaxed_in": "r²SCAN", "starting_structure": "a calculated one from the Open Quantum Materials Database"}, "values": {"sites": null}, "ground_state": {"method": "r²SCAN", "program": "dft", "energy_above_hull_meV_per_atom": 16, "magnetic_order": "none"}, "notes_on_the_results": {"notes": ["The gradients are for atoms at rest. Vzz is the tensor's principal value of largest size, in 10²¹ V/m², and η its asymmetry. C_Q is the size of eQVzz/h, for ²⁰⁹Bi, which has spin 9/2 and Q = −422 mb (arXiv:2503.19488). A site's number counts its element's sites in the structure's order. None is given as a value, since a gradient at Bi didn't settle.", "At Bi1, Vzz = −3.24 along c (towards a neighbouring Pd) and η = 0, so ²⁰⁹Bi has C_Q = 33.1 MHz and its highest NQR line at 5.51 MHz. A coarser mesh of k-points changes it by 10%.", "At Bi2, Vzz = +9.98 along c (towards a neighbouring Pd) and η = 0, so ²⁰⁹Bi has C_Q = 102 MHz and its highest NQR line at 17.0 MHz.", "The gradient at Bi3 didn't settle, since its Vzz of about +0.99 changes by 0.54 on a coarser mesh of k-points.", "At Bi4, Vzz = −5.34 along c (towards a neighbouring Pd) and η = 0, so ²⁰⁹Bi has C_Q = 54.5 MHz and its highest NQR line at 9.08 MHz.", "By Löwdin's projections, Bi1's p orbital along the axis of Vzz holds 1.33 electrons, and the two across it 1.31 each on average; Bi2's p orbital along the axis of Vzz holds 1.28 electrons, and the two across it 1.34 each on average; Bi4's p orbital along the axis of Vzz holds 1.28 electrons, and the two across it 1.29 each on average. These counts move charge from anions to cations, so they compare only between sites with like neighbours, and to about 0.03 electron. In our tests an imbalance of under 0.2 electron followed the gradient poorly.", "Vzz at other sites: Mg1 −1.08, Mg2 +1.42, Mg3 +0.15, Mg4 +0.02, Pd1 −0.28, Pd2 −2.68, Pd3 +0.94, Pd4 +3.20, Pd5 +0.21. Vzz at Pd5 is unsure, since it changes much with the k-points.", "At another element's site that isn't called unsure, a coarser mesh of k-points may change the gradient by up to a quarter, or by 0.04 × 10²¹ V/m² where it is small."]}, "run_times": {"this_property": ["r²SCAN single point with electric field gradients, 2 runs (13 atoms, 800 eV cutoff): 30 s (432 k-points) and 48 s (784 k-points) on 16 vCPUs (AMD EPYC).", "r²SCAN single point (13 atoms, 432 k-points): 18 s on 16 vCPUs (AMD EPYC).", "Together these used 26 vCPU-minutes."]}}